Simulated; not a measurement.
{"formula": "BaMg4Ag2", "space_group": "R-3m", "property": "Bader charges", "method": {"name": "r²SCAN, with Bader's analysis of the density", "program": "our DFT code", "known_error": "In our tests on over 100 crystals, our DFT code's and VASP's mean charges of an element differed by 0.01 e in the median, and by about 0.3 e at most, in perchlorates, where our DFT code's match a calculation with all the electrons."}, "notes": ["Sites are numbered by element in the order of the structure's list, and are given only where an element's atoms differ by 0.05 e or more.", "A Bader charge is not an oxidation state: in a salt it's usually smaller, and in an alloy it also counts how the atoms share the space.", "Our own script averages the atoms' charges, and gives any maximum of the density on a bond between two like atoms of a non-metal or metalloid to those atoms.", "Electrons between the atoms, as in an electride, count as an atom's unless the density has a maximum there."], "caution": "The crystal's structure or ground state is in some doubt; see the notes after the results.", "values": {"mean_charges_e": {"Ba": 1.21, "Mg": 1.19, "Ag": -2.99}, "charges_of_unlike_sites_e": {"Mg1": 1.25, "Mg2": 1.13}, "mean_basin_volumes_Å3": {"Ba": 33.3, "Mg": 11.3, "Ag": 52.3}}, "structure": {"cell": {"a": 4.852, "c": 26.922}, "sites": [["Ba", "3a", 0, 0, 0], ["Mg", "6c", 0, 0, 0.1397], ["Mg", "6c", 0, 0, 0.4355], ["Ag", "6c", 0, 0, 0.2414]], "relaxed_in": "r²SCAN", "starting_structure": "a calculated one from the Alexandria database"}, "ground_state": {"method": "r²SCAN", "program": "our DFT code", "energy_above_hull_meV_per_atom": 44, "magnetic_order": "none"}, "notes_on_the_results": {"notes": ["The remaining notes are on the crystal's structure and ground state.", "The crystal lies 44 meV per atom above another structure of this formula, one from Alexandria in space group P4_2/mnm."]}, "run_times": {"this_property": ["Our DFT code, r²SCAN single point with Bader charges (7 atoms, 500 k-points): 19 s on 4 vCPUs (Intel Xeon)."]}}